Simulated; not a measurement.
{"series": "Pairs of H in oxygen vacancies in amorphous In–Ga–Zn oxides in which Zn is 1/6 of the cations", "what_changes": "how much of the rest is Ga, in place of In, and the rate of cooling where the members' names differ in it", "about": "These values are gathered from the members' own records, and the series may have further members that aren't given here. A pair of members is compared in the methods that have both. The methods disagree on it if two put it in opposite orders, each by more than any stated margin, and it's otherwise too close to tell if one is within that margin. Signs are counted likewise. A percentage is null where the mean size is within the margin. Agreement between methods doesn't show that they're right.", "quantities": [{"quantity": "the share of sites that aren't at charge +2 with the Fermi level at the conduction edge, before any hop, in %", "methods_and_checks": ["Plane-wave PAW DFT, in periodic amorphous cells of about 72 metal atoms that a learned potential quenched and r²SCAN relaxed. r²SCAN found the structures, and the hybrids are single points there. DD-PBE0 has 1/ε∞ of exact exchange, and HISS is a double range-separated hybrid. \"HSE06, relaxed\" is no single point, but has each structure converged again in HSE06. At each charge DFT relaxed starting structures about the site, and for a full shell that stayed there a learned potential proposed more. The lowest form at the site was taken, which needn't be the lowest in the cell. Where hops were searched, it then settled, step by step, into any lower minimum that it reaches with its electrons kept, either over less than 0.2 eV or, if that minimum is no hop away, by a way no higher than its lowest hop. Values are for the settled form unless they say otherwise. At charge 0 only forms with both H on metals were searched, and others may lie lower. At +2, which was searched less widely, the pair is H₂, or one H on metal with a hydroxyl near it. A formation energy has the Fermi level at the conduction edge, counts O from ½O₂ and H from ½H₂ at rest, and has Kumagai and Oba's correction for a charge's images. A level (q/q′) is the Fermi level at which those charges tie. Levels are counted from the same method's conduction edge in the perfect cell, with its atoms at rest, so a negative one is in the gap and a positive one in the band. A site that traps nothing in r²SCAN counts as a donor in the hybrids too, in which no search was made. From each method's conduction edge, 29 levels lay on average 0.57 eV higher in r²SCAN than in the RPA with G₀W₀'s edge, and 0.40 higher in HSE06 (19 and 14% of G₀W₀'s gap). DD-PBE0's and HISS's differed from the RPA's by 2 and 5% of it (root mean squares), though their gaps are 17% wider. In a larger sample r²SCAN's offset from the RPA was about 60% greater in Ga₂O₃ than in In-rich films, and HSE06's 35% (from seven and eight levels), so both probably understate a fall in levels with Ga. Shallow forms may ionise in a larger cell, and are commonest in films with little Ga. We found no measured thermodynamic level or formation energy of this defect in an amorphous film, so those and their trends with composition are unchecked. HSE06's gap of amorphous InGaZnO₄ is 21% under measured ones, and DD-PBE0's and HISS's are 8 to 9% over."], "members": [{"member": "In:Ga:Zn = 5:0:1, cooled at 30 K/ps", "note": "Of 7 sites.", "r²SCAN": 0.0, "HSE06": 0.0, "DD-PBE0": 0.0, "HISS": 0.0}, {"member": "In:Ga:Zn = 4:1:1, cooled at 10 K/ps", "note": "Of 7 sites.", "r²SCAN": 0.0, "HSE06": 0.0, "DD-PBE0": 0.0, "HISS": 0.0}, {"member": "In:Ga:Zn = 3:2:1, cooled at 10 K/ps", "note": "Of 8 sites.", "r²SCAN": 0.0, "HSE06": 0.0, "DD-PBE0": 0.0, "HISS": 0.0}, {"member": "In:Ga:Zn = 2:3:1, cooled at 10 K/ps", "note": "Of 8 sites.", "r²SCAN": 0.0, "HSE06": 0.0, "DD-PBE0": 38.0, "HISS": 38.0}, {"member": "In:Ga:Zn = 1:4:1, cooled at 10 K/ps", "note": "Of 8 sites.", "r²SCAN": 12.0, "HSE06": 38.0, "DD-PBE0": 88.0, "HISS": 88.0}, {"member": "In:Ga:Zn = 0:5:1, cooled at 10 K/ps", "note": "Of 8 sites.", "r²SCAN": 25.0, "HSE06": 88.0, "DD-PBE0": 100.0, "HISS": 100.0}], "agreement": {"margin": 26.0, "all methods": {"on_each_member's_sign": {"agree": 0, "disagree": 0, "too_close_to_tell": 6}, "on_each_pair's_order": {"agree": 0, "disagree": 0, "too_close_to_tell": 15}}, "HSE06 against r²SCAN": {"on_each_member's_sign": {"agree": 0, "disagree": 0, "too_close_to_tell": 6}, "on_each_pair's_order": {"agree": 0, "disagree": 0, "too_close_to_tell": 15}, "mean_difference": 14.8, "mean_absolute_difference_as_percent_of_the_mean_size": null, "mean_absolute_difference_in_changes_between_members_as_percent_of_their_mean_size": null}, "DD-PBE0 against r²SCAN": {"on_each_member's_sign": {"agree": 0, "disagree": 0, "too_close_to_tell": 6}, "on_each_pair's_order": {"agree": 0, "disagree": 0, "too_close_to_tell": 15}, "mean_difference": 31.5, "mean_absolute_difference_as_percent_of_the_mean_size": null, "mean_absolute_difference_in_changes_between_members_as_percent_of_their_mean_size": null}, "HISS against r²SCAN": {"on_each_member's_sign": {"agree": 0, "disagree": 0, "too_close_to_tell": 6}, "on_each_pair's_order": {"agree": 0, "disagree": 0, "too_close_to_tell": 15}, "mean_difference": 31.5, "mean_absolute_difference_as_percent_of_the_mean_size": null, "mean_absolute_difference_in_changes_between_members_as_percent_of_their_mean_size": null}}}, {"quantity": "the mean over sites of the level (+2/0) from the conduction edge, in eV", "methods_and_checks": ["Plane-wave PAW DFT, in periodic amorphous cells of about 72 metal atoms that a learned potential quenched and r²SCAN relaxed. r²SCAN found the structures, and the hybrids are single points there. DD-PBE0 has 1/ε∞ of exact exchange, and HISS is a double range-separated hybrid. \"HSE06, relaxed\" is no single point, but has each structure converged again in HSE06. At each charge DFT relaxed starting structures about the site, and for a full shell that stayed there a learned potential proposed more. The lowest form at the site was taken, which needn't be the lowest in the cell. Where hops were searched, it then settled, step by step, into any lower minimum that it reaches with its electrons kept, either over less than 0.2 eV or, if that minimum is no hop away, by a way no higher than its lowest hop. Values are for the settled form unless they say otherwise. At charge 0 only forms with both H on metals were searched, and others may lie lower. At +2, which was searched less widely, the pair is H₂, or one H on metal with a hydroxyl near it. A formation energy has the Fermi level at the conduction edge, counts O from ½O₂ and H from ½H₂ at rest, and has Kumagai and Oba's correction for a charge's images. A level (q/q′) is the Fermi level at which those charges tie. Levels are counted from the same method's conduction edge in the perfect cell, with its atoms at rest, so a negative one is in the gap and a positive one in the band. A site that has no such form, as one that traps nothing, has no value. Two sites of a cell that give the same values, as where they lead to one form, count once. The methods share their sites, so they can agree on a difference that is only the sites' scatter, and the margin is only about one standard error of a difference. From each method's conduction edge, 29 levels lay on average 0.57 eV higher in r²SCAN than in the RPA with G₀W₀'s edge, and 0.40 higher in HSE06 (19 and 14% of G₀W₀'s gap). DD-PBE0's and HISS's differed from the RPA's by 2 and 5% of it (root mean squares), though their gaps are 17% wider. In a larger sample r²SCAN's offset from the RPA was about 60% greater in Ga₂O₃ than in In-rich films, and HSE06's 35% (from seven and eight levels), so both probably understate a fall in levels with Ga. Shallow forms may ionise in a larger cell, and are commonest in films with little Ga. We found no measured thermodynamic level or formation energy of this defect in an amorphous film, so those and their trends with composition are unchecked. HSE06's gap of amorphous InGaZnO₄ is 21% under measured ones, and DD-PBE0's and HISS's are 8 to 9% over."], "members": [{"member": "In:Ga:Zn = 5:0:1, cooled at 30 K/ps", "note": "Over 6 of 7 sites, with a standard error of about 0.07.", "r²SCAN": 1.31, "HSE06": 1.22, "DD-PBE0": 0.93, "HISS": 0.88, "HSE06, relaxed": 1.17}, {"member": "In:Ga:Zn = 4:1:1, cooled at 10 K/ps", "note": "Over 6 of 7 sites, with a standard error of about 0.09.", "r²SCAN": 1.06, "HSE06": 0.92, "DD-PBE0": 0.59, "HISS": 0.54, "HSE06, relaxed": 0.87}, {"member": "In:Ga:Zn = 3:2:1, cooled at 10 K/ps", "note": "Over 8 of 8 sites, with a standard error of about 0.06.", "r²SCAN": 0.87, "HSE06": 0.74, "DD-PBE0": 0.38, "HISS": 0.4, "HSE06, relaxed": 0.7}, {"member": "In:Ga:Zn = 2:3:1, cooled at 10 K/ps", "note": "Over 8 of 8 sites, with a standard error of about 0.06.", "r²SCAN": 0.68, "HSE06": 0.5, "DD-PBE0": 0.07, "HISS": 0.11, "HSE06, relaxed": 0.46}, {"member": "In:Ga:Zn = 1:4:1, cooled at 10 K/ps", "note": "Over 7 of 8 sites, with a standard error of about 0.13.", "r²SCAN": 0.38, "HSE06": 0.17, "DD-PBE0": -0.31, "HISS": -0.23, "HSE06, relaxed": 0.14}, {"member": "In:Ga:Zn = 0:5:1, cooled at 10 K/ps", "note": "Over 8 of 8 sites, with a standard error of about 0.09.", "r²SCAN": 0.11, "HSE06": -0.12, "DD-PBE0": -0.67, "HISS": -0.51, "HSE06, relaxed": -0.15}], "agreement": {"margin": 0.18, "all methods": {"on_each_member's_sign": {"agree": 3, "disagree": 1, "too_close_to_tell": 2}, "on_each_pair's_order": {"agree": 14, "disagree": 0, "too_close_to_tell": 1}}, "HSE06 against r²SCAN": {"on_each_member's_sign": {"agree": 4, "disagree": 0, "too_close_to_tell": 2}, "on_each_pair's_order": {"agree": 14, "disagree": 0, "too_close_to_tell": 1}, "mean_difference": -0.163, "mean_absolute_difference_as_percent_of_the_mean_size": 22.2, "mean_absolute_difference_in_changes_between_members_as_percent_of_their_mean_size": 11.9}, "DD-PBE0 against r²SCAN": {"on_each_member's_sign": {"agree": 3, "disagree": 1, "too_close_to_tell": 2}, "on_each_pair's_order": {"agree": 15, "disagree": 0}, "mean_difference": -0.57, "mean_absolute_difference_as_percent_of_the_mean_size": 77.6, "mean_absolute_difference_in_changes_between_members_as_percent_of_their_mean_size": 33.8}, "HISS against r²SCAN": {"on_each_member's_sign": {"agree": 3, "disagree": 1, "too_close_to_tell": 2}, "on_each_pair's_order": {"agree": 14, "disagree": 0, "too_close_to_tell": 1}, "mean_difference": -0.537, "mean_absolute_difference_as_percent_of_the_mean_size": 73.0, "mean_absolute_difference_in_changes_between_members_as_percent_of_their_mean_size": 17.3}, "HSE06, relaxed against r²SCAN": {"on_each_member's_sign": {"agree": 4, "disagree": 0, "too_close_to_tell": 2}, "on_each_pair's_order": {"agree": 14, "disagree": 0, "too_close_to_tell": 1}, "mean_difference": -0.203, "mean_absolute_difference_as_percent_of_the_mean_size": 27.7, "mean_absolute_difference_in_changes_between_members_as_percent_of_their_mean_size": 10.2}}}, {"quantity": "the mean over sites of the level (+2/0) from the conduction edge once each charge has made the most downhill of its lowest few hops, if any, in eV", "methods_and_checks": ["Plane-wave PAW DFT, in periodic amorphous cells of about 72 metal atoms that a learned potential quenched and r²SCAN relaxed. r²SCAN found the structures, and the hybrids are single points there. DD-PBE0 has 1/ε∞ of exact exchange, and HISS is a double range-separated hybrid. \"HSE06, relaxed\" is no single point, but has each structure converged again in HSE06. At each charge DFT relaxed starting structures about the site, and for a full shell that stayed there a learned potential proposed more. The lowest form at the site was taken, which needn't be the lowest in the cell. Where hops were searched, it then settled, step by step, into any lower minimum that it reaches with its electrons kept, either over less than 0.2 eV or, if that minimum is no hop away, by a way no higher than its lowest hop. Values are for the settled form unless they say otherwise. At charge 0 only forms with both H on metals were searched, and others may lie lower. At +2, which was searched less widely, the pair is H₂, or one H on metal with a hydroxyl near it. A formation energy has the Fermi level at the conduction edge, counts O from ½O₂ and H from ½H₂ at rest, and has Kumagai and Oba's correction for a charge's images. A level (q/q′) is the Fermi level at which those charges tie. Levels are counted from the same method's conduction edge in the perfect cell, with its atoms at rest, so a negative one is in the gap and a positive one in the band. A site that has no such form, as one that traps nothing, has no value. Two sites of a cell that give the same values, as where they lead to one form, count once. The methods share their sites, so they can agree on a difference that is only the sites' scatter, and the margin is only about one standard error of a difference. From each method's conduction edge, 29 levels lay on average 0.57 eV higher in r²SCAN than in the RPA with G₀W₀'s edge, and 0.40 higher in HSE06 (19 and 14% of G₀W₀'s gap). DD-PBE0's and HISS's differed from the RPA's by 2 and 5% of it (root mean squares), though their gaps are 17% wider. In a larger sample r²SCAN's offset from the RPA was about 60% greater in Ga₂O₃ than in In-rich films, and HSE06's 35% (from seven and eight levels), so both probably understate a fall in levels with Ga. Shallow forms may ionise in a larger cell, and are commonest in films with little Ga. We found no measured thermodynamic level or formation energy of this defect in an amorphous film, so those and their trends with composition are unchecked. HSE06's gap of amorphous InGaZnO₄ is 21% under measured ones, and DD-PBE0's and HISS's are 8 to 9% over."], "members": [{"member": "In:Ga:Zn = 5:0:1, cooled at 30 K/ps", "note": "Over 7 of 7 sites, with a standard error of about 0.07.", "r²SCAN": 1.22, "HSE06": 1.09, "DD-PBE0": 0.81, "HISS": 0.79}, {"member": "In:Ga:Zn = 4:1:1, cooled at 10 K/ps", "note": "Over 6 of 7 sites, with a standard error of about 0.08.", "r²SCAN": 0.99, "HSE06": 0.88, "DD-PBE0": 0.56, "HISS": 0.56, "HSE06, relaxed": 0.83}, {"member": "In:Ga:Zn = 3:2:1, cooled at 10 K/ps", "note": "Over 7 of 8 sites, with a standard error of about 0.09.", "r²SCAN": 0.81, "HSE06": 0.68, "DD-PBE0": 0.32, "HISS": 0.36, "HSE06, relaxed": 0.64}, {"member": "In:Ga:Zn = 2:3:1, cooled at 10 K/ps", "note": "Over 8 of 8 sites, with a standard error of about 0.07.", "r²SCAN": 0.65, "HSE06": 0.47, "DD-PBE0": 0.05, "HISS": 0.1, "HSE06, relaxed": 0.43}, {"member": "In:Ga:Zn = 1:4:1, cooled at 10 K/ps", "note": "Over 7 of 8 sites, with a standard error of about 0.10.", "r²SCAN": 0.33, "HSE06": 0.1, "DD-PBE0": -0.38, "HISS": -0.29, "HSE06, relaxed": 0.07}, {"member": "In:Ga:Zn = 0:5:1, cooled at 10 K/ps", "note": "Over 8 of 8 sites, with a standard error of about 0.11.", "r²SCAN": -0.02, "HSE06": -0.26, "DD-PBE0": -0.8, "HISS": -0.64, "HSE06, relaxed": -0.28}], "agreement": {"margin": 0.15, "all methods": {"on_each_member's_sign": {"agree": 3, "disagree": 1, "too_close_to_tell": 2}, "on_each_pair's_order": {"agree": 15, "disagree": 0}}, "HSE06 against r²SCAN": {"on_each_member's_sign": {"agree": 4, "disagree": 0, "too_close_to_tell": 2}, "on_each_pair's_order": {"agree": 15, "disagree": 0}, "mean_difference": -0.17, "mean_absolute_difference_as_percent_of_the_mean_size": 25.4, "mean_absolute_difference_in_changes_between_members_as_percent_of_their_mean_size": 12.0}, "DD-PBE0 against r²SCAN": {"on_each_member's_sign": {"agree": 3, "disagree": 1, "too_close_to_tell": 2}, "on_each_pair's_order": {"agree": 15, "disagree": 0}, "mean_difference": -0.57, "mean_absolute_difference_as_percent_of_the_mean_size": 85.1, "mean_absolute_difference_in_changes_between_members_as_percent_of_their_mean_size": 33.6}, "HISS against r²SCAN": {"on_each_member's_sign": {"agree": 3, "disagree": 1, "too_close_to_tell": 2}, "on_each_pair's_order": {"agree": 15, "disagree": 0}, "mean_difference": -0.517, "mean_absolute_difference_as_percent_of_the_mean_size": 77.1, "mean_absolute_difference_in_changes_between_members_as_percent_of_their_mean_size": 19.4}, "HSE06, relaxed against r²SCAN": {"on_each_member's_sign": {"agree": 3, "disagree": 0, "too_close_to_tell": 2}, "on_each_pair's_order": {"agree": 10, "disagree": 0}, "mean_difference": -0.214, "mean_absolute_difference_as_percent_of_the_mean_size": 38.2, "mean_absolute_difference_in_changes_between_members_as_percent_of_their_mean_size": 11.6}}}, {"quantity": "the mean over sites of the formation energy at charge +2, in eV", "methods_and_checks": ["Plane-wave PAW DFT, in periodic amorphous cells of about 72 metal atoms that a learned potential quenched and r²SCAN relaxed. r²SCAN found the structures, and the hybrids are single points there. DD-PBE0 has 1/ε∞ of exact exchange, and HISS is a double range-separated hybrid. \"HSE06, relaxed\" is no single point, but has each structure converged again in HSE06. At each charge DFT relaxed starting structures about the site, and for a full shell that stayed there a learned potential proposed more. The lowest form at the site was taken, which needn't be the lowest in the cell. Where hops were searched, it then settled, step by step, into any lower minimum that it reaches with its electrons kept, either over less than 0.2 eV or, if that minimum is no hop away, by a way no higher than its lowest hop. Values are for the settled form unless they say otherwise. At charge 0 only forms with both H on metals were searched, and others may lie lower. At +2, which was searched less widely, the pair is H₂, or one H on metal with a hydroxyl near it. A formation energy has the Fermi level at the conduction edge, counts O from ½O₂ and H from ½H₂ at rest, and has Kumagai and Oba's correction for a charge's images. A level (q/q′) is the Fermi level at which those charges tie. Levels are counted from the same method's conduction edge in the perfect cell, with its atoms at rest, so a negative one is in the gap and a positive one in the band. A site that has no such form, as one that traps nothing, has no value. Two sites of a cell that give the same values, as where they lead to one form, count once. The methods share their sites, so they can agree on a difference that is only the sites' scatter, and the margin is only about one standard error of a difference. From each method's conduction edge, 29 levels lay on average 0.57 eV higher in r²SCAN than in the RPA with G₀W₀'s edge, and 0.40 higher in HSE06 (19 and 14% of G₀W₀'s gap). DD-PBE0's and HISS's differed from the RPA's by 2 and 5% of it (root mean squares), though their gaps are 17% wider. In a larger sample r²SCAN's offset from the RPA was about 60% greater in Ga₂O₃ than in In-rich films, and HSE06's 35% (from seven and eight levels), so both probably understate a fall in levels with Ga. Shallow forms may ionise in a larger cell, and are commonest in films with little Ga. We found no measured thermodynamic level or formation energy of this defect in an amorphous film, so those and their trends with composition are unchecked. HSE06's gap of amorphous InGaZnO₄ is 21% under measured ones, and DD-PBE0's and HISS's are 8 to 9% over."], "members": [{"member": "In:Ga:Zn = 5:0:1, cooled at 30 K/ps", "note": "Over 7 of 7 sites, with a standard error of about 0.14.", "r²SCAN": 1.11, "HSE06": 1.16, "DD-PBE0": 1.72, "HISS": 2.08, "HSE06, relaxed": 1.25}, {"member": "In:Ga:Zn = 4:1:1, cooled at 10 K/ps", "note": "Over 6 of 7 sites, with a standard error of about 0.14.", "r²SCAN": 1.88, "HSE06": 1.97, "DD-PBE0": 2.63, "HISS": 2.91, "HSE06, relaxed": 2.07}, {"member": "In:Ga:Zn = 3:2:1, cooled at 10 K/ps", "note": "Over 8 of 8 sites, with a standard error of about 0.15.", "r²SCAN": 2.28, "HSE06": 2.43, "DD-PBE0": 3.17, "HISS": 3.35, "HSE06, relaxed": 2.51}, {"member": "In:Ga:Zn = 2:3:1, cooled at 10 K/ps", "note": "Over 8 of 8 sites, with a standard error of about 0.19.", "r²SCAN": 2.72, "HSE06": 2.98, "DD-PBE0": 3.85, "HISS": 3.95, "HSE06, relaxed": 3.06}, {"member": "In:Ga:Zn = 1:4:1, cooled at 10 K/ps", "note": "Over 7 of 8 sites, with a standard error of about 0.19.", "r²SCAN": 3.34, "HSE06": 3.67, "DD-PBE0": 4.67, "HISS": 4.72, "HSE06, relaxed": 3.73}, {"member": "In:Ga:Zn = 0:5:1, cooled at 10 K/ps", "note": "Over 8 of 8 sites, with a standard error of about 0.22.", "r²SCAN": 3.94, "HSE06": 4.31, "DD-PBE0": 5.42, "HISS": 5.26, "HSE06, relaxed": 4.35}], "agreement": {"margin": 0.31, "all methods": {"on_each_member's_sign": {"agree": 6, "disagree": 0}, "on_each_pair's_order": {"agree": 15, "disagree": 0}}, "HSE06 against r²SCAN": {"on_each_member's_sign": {"agree": 6, "disagree": 0}, "on_each_pair's_order": {"agree": 15, "disagree": 0}, "mean_difference": 0.208, "mean_absolute_difference_as_percent_of_the_mean_size": 8.2, "mean_absolute_difference_in_changes_between_members_as_percent_of_their_mean_size": 12.8}, "DD-PBE0 against r²SCAN": {"on_each_member's_sign": {"agree": 6, "disagree": 0}, "on_each_pair's_order": {"agree": 15, "disagree": 0}, "mean_difference": 1.03, "mean_absolute_difference_as_percent_of_the_mean_size": 40.5, "mean_absolute_difference_in_changes_between_members_as_percent_of_their_mean_size": 33.4}, "HISS against r²SCAN": {"on_each_member's_sign": {"agree": 6, "disagree": 0}, "on_each_pair's_order": {"agree": 15, "disagree": 0}, "mean_difference": 1.17, "mean_absolute_difference_as_percent_of_the_mean_size": 45.8, "mean_absolute_difference_in_changes_between_members_as_percent_of_their_mean_size": 16.2}, "HSE06, relaxed against r²SCAN": {"on_each_member's_sign": {"agree": 6, "disagree": 0}, "on_each_pair's_order": {"agree": 15, "disagree": 0}, "mean_difference": 0.283, "mean_absolute_difference_as_percent_of_the_mean_size": 11.1, "mean_absolute_difference_in_changes_between_members_as_percent_of_their_mean_size": 10.9}}}, {"quantity": "the mean over sites of the formation energy at charge 0, in eV", "methods_and_checks": ["Plane-wave PAW DFT, in periodic amorphous cells of about 72 metal atoms that a learned potential quenched and r²SCAN relaxed. r²SCAN found the structures, and the hybrids are single points there. DD-PBE0 has 1/ε∞ of exact exchange, and HISS is a double range-separated hybrid. \"HSE06, relaxed\" is no single point, but has each structure converged again in HSE06. At each charge DFT relaxed starting structures about the site, and for a full shell that stayed there a learned potential proposed more. The lowest form at the site was taken, which needn't be the lowest in the cell. Where hops were searched, it then settled, step by step, into any lower minimum that it reaches with its electrons kept, either over less than 0.2 eV or, if that minimum is no hop away, by a way no higher than its lowest hop. Values are for the settled form unless they say otherwise. At charge 0 only forms with both H on metals were searched, and others may lie lower. At +2, which was searched less widely, the pair is H₂, or one H on metal with a hydroxyl near it. A formation energy has the Fermi level at the conduction edge, counts O from ½O₂ and H from ½H₂ at rest, and has Kumagai and Oba's correction for a charge's images. A level (q/q′) is the Fermi level at which those charges tie. Levels are counted from the same method's conduction edge in the perfect cell, with its atoms at rest, so a negative one is in the gap and a positive one in the band. A site that has no such form, as one that traps nothing, has no value. Two sites of a cell that give the same values, as where they lead to one form, count once. The methods share their sites, so they can agree on a difference that is only the sites' scatter, and the margin is only about one standard error of a difference. From each method's conduction edge, 29 levels lay on average 0.57 eV higher in r²SCAN than in the RPA with G₀W₀'s edge, and 0.40 higher in HSE06 (19 and 14% of G₀W₀'s gap). DD-PBE0's and HISS's differed from the RPA's by 2 and 5% of it (root mean squares), though their gaps are 17% wider. In a larger sample r²SCAN's offset from the RPA was about 60% greater in Ga₂O₃ than in In-rich films, and HSE06's 35% (from seven and eight levels), so both probably understate a fall in levels with Ga. Shallow forms may ionise in a larger cell, and are commonest in films with little Ga. We found no measured thermodynamic level or formation energy of this defect in an amorphous film, so those and their trends with composition are unchecked. HSE06's gap of amorphous InGaZnO₄ is 21% under measured ones, and DD-PBE0's and HISS's are 8 to 9% over."], "members": [{"member": "In:Ga:Zn = 5:0:1, cooled at 30 K/ps", "note": "Over 6 of 7 sites, with a standard error of about 0.17.", "r²SCAN": 3.74, "HSE06": 3.59, "DD-PBE0": 3.59, "HISS": 3.84, "HSE06, relaxed": 3.59}, {"member": "In:Ga:Zn = 4:1:1, cooled at 10 K/ps", "note": "Over 7 of 7 sites, with a standard error of about 0.16.", "r²SCAN": 4.07, "HSE06": 3.88, "DD-PBE0": 3.88, "HISS": 4.05, "HSE06, relaxed": 3.87}, {"member": "In:Ga:Zn = 3:2:1, cooled at 10 K/ps", "note": "Over 8 of 8 sites, with a standard error of about 0.13.", "r²SCAN": 4.03, "HSE06": 3.91, "DD-PBE0": 3.92, "HISS": 4.16, "HSE06, relaxed": 3.91}, {"member": "In:Ga:Zn = 2:3:1, cooled at 10 K/ps", "note": "Over 8 of 8 sites, with a standard error of about 0.15.", "r²SCAN": 4.08, "HSE06": 3.98, "DD-PBE0": 3.99, "HISS": 4.17, "HSE06, relaxed": 3.98}, {"member": "In:Ga:Zn = 1:4:1, cooled at 10 K/ps", "note": "Over 8 of 8 sites, with a standard error of about 0.12.", "r²SCAN": 4.12, "HSE06": 4.02, "DD-PBE0": 4.05, "HISS": 4.26, "HSE06, relaxed": 4.01}, {"member": "In:Ga:Zn = 0:5:1, cooled at 10 K/ps", "note": "Over 8 of 8 sites, with a standard error of about 0.23.", "r²SCAN": 4.15, "HSE06": 4.06, "DD-PBE0": 4.09, "HISS": 4.24, "HSE06, relaxed": 4.06}], "agreement": {"margin": 0.33, "all methods": {"on_each_member's_sign": {"agree": 6, "disagree": 0}, "on_each_pair's_order": {"agree": 2, "disagree": 0, "too_close_to_tell": 13}}, "HSE06 against r²SCAN": {"on_each_member's_sign": {"agree": 6, "disagree": 0}, "on_each_pair's_order": {"agree": 3, "disagree": 0, "too_close_to_tell": 12}, "mean_difference": -0.125, "mean_absolute_difference_as_percent_of_the_mean_size": 3.1, "mean_absolute_difference_in_changes_between_members_as_percent_of_their_mean_size": null}, "DD-PBE0 against r²SCAN": {"on_each_member's_sign": {"agree": 6, "disagree": 0}, "on_each_pair's_order": {"agree": 3, "disagree": 0, "too_close_to_tell": 12}, "mean_difference": -0.112, "mean_absolute_difference_as_percent_of_the_mean_size": 2.8, "mean_absolute_difference_in_changes_between_members_as_percent_of_their_mean_size": null}, "HISS against r²SCAN": {"on_each_member's_sign": {"agree": 6, "disagree": 0}, "on_each_pair's_order": {"agree": 2, "disagree": 0, "too_close_to_tell": 13}, "mean_difference": 0.0883, "mean_absolute_difference_as_percent_of_the_mean_size": 2.4, "mean_absolute_difference_in_changes_between_members_as_percent_of_their_mean_size": null}, "HSE06, relaxed against r²SCAN": {"on_each_member's_sign": {"agree": 6, "disagree": 0}, "on_each_pair's_order": {"agree": 3, "disagree": 0, "too_close_to_tell": 12}, "mean_difference": -0.128, "mean_absolute_difference_as_percent_of_the_mean_size": 3.2, "mean_absolute_difference_in_changes_between_members_as_percent_of_their_mean_size": null}}}, {"quantity": "the mean over sites of the energy of filling the same site's vacancy from H₂, from charge +2 to 0, for each H and with electrons at the conduction edge, in eV", "methods_and_checks": ["Plane-wave PAW DFT, in periodic amorphous cells of about 72 metal atoms that a learned potential quenched and r²SCAN relaxed. r²SCAN found the structures, and the hybrids are single points there. DD-PBE0 has 1/ε∞ of exact exchange, and HISS is a double range-separated hybrid. \"HSE06, relaxed\" is no single point, but has each structure converged again in HSE06. At each charge DFT relaxed starting structures about the site, and for a full shell that stayed there a learned potential proposed more. The lowest form at the site was taken, which needn't be the lowest in the cell. Where hops were searched, it then settled, step by step, into any lower minimum that it reaches with its electrons kept, either over less than 0.2 eV or, if that minimum is no hop away, by a way no higher than its lowest hop. Values are for the settled form unless they say otherwise. At charge 0 only forms with both H on metals were searched, and others may lie lower. At +2, which was searched less widely, the pair is H₂, or one H on metal with a hydroxyl near it. A formation energy has the Fermi level at the conduction edge, counts O from ½O₂ and H from ½H₂ at rest, and has Kumagai and Oba's correction for a charge's images. A level (q/q′) is the Fermi level at which those charges tie. Levels are counted from the same method's conduction edge in the perfect cell, with its atoms at rest, so a negative one is in the gap and a positive one in the band. A site that has no such form, as one that traps nothing, has no value. Two sites of a cell that give the same values, as where they lead to one form, count once. The methods share their sites, so they can agree on a difference that is only the sites' scatter, and the margin is only about one standard error of a difference. From each method's conduction edge, 29 levels lay on average 0.57 eV higher in r²SCAN than in the RPA with G₀W₀'s edge, and 0.40 higher in HSE06 (19 and 14% of G₀W₀'s gap). DD-PBE0's and HISS's differed from the RPA's by 2 and 5% of it (root mean squares), though their gaps are 17% wider. In a larger sample r²SCAN's offset from the RPA was about 60% greater in Ga₂O₃ than in In-rich films, and HSE06's 35% (from seven and eight levels), so both probably understate a fall in levels with Ga. Shallow forms may ionise in a larger cell, and are commonest in films with little Ga. We found no measured thermodynamic level or formation energy of this defect in an amorphous film, so those and their trends with composition are unchecked. HSE06's gap of amorphous InGaZnO₄ is 21% under measured ones, and DD-PBE0's and HISS's are 8 to 9% over."], "members": [{"member": "In:Ga:Zn = 5:0:1, cooled at 30 K/ps", "note": "Over 5 of 7 sites, with a standard error of about 0.11.", "r²SCAN": 0.79, "HSE06": 0.68, "DD-PBE0": 0.39, "HISS": 0.27, "HSE06, relaxed": 0.65}, {"member": "In:Ga:Zn = 4:1:1, cooled at 10 K/ps", "note": "Over 5 of 7 sites, with a standard error of about 0.15.", "r²SCAN": 0.77, "HSE06": 0.64, "DD-PBE0": 0.3, "HISS": 0.2, "HSE06, relaxed": 0.59}, {"member": "In:Ga:Zn = 3:2:1, cooled at 10 K/ps", "note": "Over 8 of 8 sites, with a standard error of about 0.10.", "r²SCAN": 0.34, "HSE06": 0.21, "DD-PBE0": -0.17, "HISS": -0.2, "HSE06, relaxed": 0.18}, {"member": "In:Ga:Zn = 2:3:1, cooled at 10 K/ps", "note": "Over 7 of 8 sites, with a standard error of about 0.16.", "r²SCAN": 0.25, "HSE06": 0.09, "DD-PBE0": -0.36, "HISS": -0.34, "HSE06, relaxed": 0.05}, {"member": "In:Ga:Zn = 1:4:1, cooled at 10 K/ps", "note": "Over 6 of 8 sites, with a standard error of about 0.10.", "r²SCAN": 0.09, "HSE06": -0.11, "DD-PBE0": -0.61, "HISS": -0.57, "HSE06, relaxed": -0.14}, {"member": "In:Ga:Zn = 0:5:1, cooled at 10 K/ps", "note": "Over 6 of 8 sites, with a standard error of about 0.13.", "r²SCAN": -0.15, "HSE06": -0.35, "DD-PBE0": -0.92, "HISS": -0.78, "HSE06, relaxed": -0.38}], "agreement": {"margin": 0.23, "all methods": {"on_each_member's_sign": {"agree": 1, "disagree": 1, "too_close_to_tell": 4}, "on_each_pair's_order": {"agree": 11, "disagree": 0, "too_close_to_tell": 4}}, "HSE06 against r²SCAN": {"on_each_member's_sign": {"agree": 2, "disagree": 0, "too_close_to_tell": 4}, "on_each_pair's_order": {"agree": 12, "disagree": 0, "too_close_to_tell": 3}, "mean_difference": -0.155, "mean_absolute_difference_as_percent_of_the_mean_size": 38.9, "mean_absolute_difference_in_changes_between_members_as_percent_of_their_mean_size": 10.1}, "DD-PBE0 against r²SCAN": {"on_each_member's_sign": {"agree": 2, "disagree": 1, "too_close_to_tell": 3}, "on_each_pair's_order": {"agree": 12, "disagree": 0, "too_close_to_tell": 3}, "mean_difference": -0.577, "mean_absolute_difference_as_percent_of_the_mean_size": 144.8, "mean_absolute_difference_in_changes_between_members_as_percent_of_their_mean_size": 38.7}, "HISS against r²SCAN": {"on_each_member's_sign": {"agree": 1, "disagree": 1, "too_close_to_tell": 4}, "on_each_pair's_order": {"agree": 11, "disagree": 0, "too_close_to_tell": 4}, "mean_difference": -0.585, "mean_absolute_difference_as_percent_of_the_mean_size": 146.9, "mean_absolute_difference_in_changes_between_members_as_percent_of_their_mean_size": 14.5}, "HSE06, relaxed against r²SCAN": {"on_each_member's_sign": {"agree": 2, "disagree": 0, "too_close_to_tell": 4}, "on_each_pair's_order": {"agree": 12, "disagree": 0, "too_close_to_tell": 3}, "mean_difference": -0.19, "mean_absolute_difference_as_percent_of_the_mean_size": 47.7, "mean_absolute_difference_in_changes_between_members_as_percent_of_their_mean_size": 10.0}}}, {"quantity": "the mean over sites of the energy of filling the same site's vacancy from H₂, from charge 0 to 0, for each H and with electrons at the conduction edge, in eV", "methods_and_checks": ["Plane-wave PAW DFT, in periodic amorphous cells of about 72 metal atoms that a learned potential quenched and r²SCAN relaxed. r²SCAN found the structures, and the hybrids are single points there. DD-PBE0 has 1/ε∞ of exact exchange, and HISS is a double range-separated hybrid. \"HSE06, relaxed\" is no single point, but has each structure converged again in HSE06. At each charge DFT relaxed starting structures about the site, and for a full shell that stayed there a learned potential proposed more. The lowest form at the site was taken, which needn't be the lowest in the cell. Where hops were searched, it then settled, step by step, into any lower minimum that it reaches with its electrons kept, either over less than 0.2 eV or, if that minimum is no hop away, by a way no higher than its lowest hop. Values are for the settled form unless they say otherwise. At charge 0 only forms with both H on metals were searched, and others may lie lower. At +2, which was searched less widely, the pair is H₂, or one H on metal with a hydroxyl near it. A formation energy has the Fermi level at the conduction edge, counts O from ½O₂ and H from ½H₂ at rest, and has Kumagai and Oba's correction for a charge's images. A level (q/q′) is the Fermi level at which those charges tie. Levels are counted from the same method's conduction edge in the perfect cell, with its atoms at rest, so a negative one is in the gap and a positive one in the band. A site that has no such form, as one that traps nothing, has no value. Two sites of a cell that give the same values, as where they lead to one form, count once. The methods share their sites, so they can agree on a difference that is only the sites' scatter, and the margin is only about one standard error of a difference. From each method's conduction edge, 29 levels lay on average 0.57 eV higher in r²SCAN than in the RPA with G₀W₀'s edge, and 0.40 higher in HSE06 (19 and 14% of G₀W₀'s gap). DD-PBE0's and HISS's differed from the RPA's by 2 and 5% of it (root mean squares), though their gaps are 17% wider. In a larger sample r²SCAN's offset from the RPA was about 60% greater in Ga₂O₃ than in In-rich films, and HSE06's 35% (from seven and eight levels), so both probably understate a fall in levels with Ga. Shallow forms may ionise in a larger cell, and are commonest in films with little Ga. We found no measured thermodynamic level or formation energy of this defect in an amorphous film, so those and their trends with composition are unchecked. HSE06's gap of amorphous InGaZnO₄ is 21% under measured ones, and DD-PBE0's and HISS's are 8 to 9% over."], "members": [{"member": "In:Ga:Zn = 5:0:1, cooled at 30 K/ps", "note": "Over 4 of 7 sites, with a standard error of about 0.28.", "r²SCAN": 0.01, "HSE06": 0.06, "DD-PBE0": 0.05, "HISS": -0.07, "HSE06, relaxed": 0.07}, {"member": "In:Ga:Zn = 3:2:1, cooled at 10 K/ps", "note": "Over 8 of 8 sites, with a standard error of about 0.09.", "r²SCAN": 0.11, "HSE06": 0.14, "DD-PBE0": 0.12, "HISS": 0.02, "HSE06, relaxed": 0.15}, {"member": "In:Ga:Zn = 2:3:1, cooled at 10 K/ps", "note": "Over 7 of 8 sites, with a standard error of about 0.07.", "r²SCAN": 0.21, "HSE06": 0.27, "DD-PBE0": 0.24, "HISS": 0.15, "HSE06, relaxed": 0.26}, {"member": "In:Ga:Zn = 1:4:1, cooled at 10 K/ps", "note": "Over 6 of 8 sites, with a standard error of about 0.10.", "r²SCAN": 0.13, "HSE06": 0.15, "DD-PBE0": 0.12, "HISS": 0.04, "HSE06, relaxed": 0.16}, {"member": "In:Ga:Zn = 0:5:1, cooled at 10 K/ps", "note": "Over 7 of 8 sites, with a standard error of about 0.12.", "r²SCAN": 0.19, "HSE06": 0.25, "DD-PBE0": 0.23, "HISS": 0.21, "HSE06, relaxed": 0.25}], "agreement": {"margin": 0.39, "all methods": {"on_each_member's_sign": {"agree": 0, "disagree": 0, "too_close_to_tell": 5}, "on_each_pair's_order": {"agree": 0, "disagree": 0, "too_close_to_tell": 10}}, "HSE06 against r²SCAN": {"on_each_member's_sign": {"agree": 0, "disagree": 0, "too_close_to_tell": 5}, "on_each_pair's_order": {"agree": 0, "disagree": 0, "too_close_to_tell": 10}, "mean_difference": 0.044, "mean_absolute_difference_as_percent_of_the_mean_size": null, "mean_absolute_difference_in_changes_between_members_as_percent_of_their_mean_size": null}, "DD-PBE0 against r²SCAN": {"on_each_member's_sign": {"agree": 0, "disagree": 0, "too_close_to_tell": 5}, "on_each_pair's_order": {"agree": 0, "disagree": 0, "too_close_to_tell": 10}, "mean_difference": 0.022, "mean_absolute_difference_as_percent_of_the_mean_size": null, "mean_absolute_difference_in_changes_between_members_as_percent_of_their_mean_size": null}, "HISS against r²SCAN": {"on_each_member's_sign": {"agree": 0, "disagree": 0, "too_close_to_tell": 5}, "on_each_pair's_order": {"agree": 0, "disagree": 0, "too_close_to_tell": 10}, "mean_difference": -0.06, "mean_absolute_difference_as_percent_of_the_mean_size": null, "mean_absolute_difference_in_changes_between_members_as_percent_of_their_mean_size": null}, "HSE06, relaxed against r²SCAN": {"on_each_member's_sign": {"agree": 0, "disagree": 0, "too_close_to_tell": 5}, "on_each_pair's_order": {"agree": 0, "disagree": 0, "too_close_to_tell": 10}, "mean_difference": 0.048, "mean_absolute_difference_as_percent_of_the_mean_size": null, "mean_absolute_difference_in_changes_between_members_as_percent_of_their_mean_size": null}}}, {"quantity": "the mean over sites of the barrier of the lowest hop found at charge 0 (H moves among the metals), in eV", "methods_and_checks": ["Plane-wave PAW DFT, in periodic amorphous cells of about 72 metal atoms that a learned potential quenched and r²SCAN relaxed. r²SCAN found the structures, and the hybrids are single points there. DD-PBE0 has 1/ε∞ of exact exchange, and HISS is a double range-separated hybrid. \"HSE06, relaxed\" is no single point, but has each structure converged again in HSE06. At each charge DFT relaxed starting structures about the site, and for a full shell that stayed there a learned potential proposed more. The lowest form at the site was taken, which needn't be the lowest in the cell. Where hops were searched, it then settled, step by step, into any lower minimum that it reaches with its electrons kept, either over less than 0.2 eV or, if that minimum is no hop away, by a way no higher than its lowest hop. Values are for the settled form unless they say otherwise. At charge 0 only forms with both H on metals were searched, and others may lie lower. At +2, which was searched less widely, the pair is H₂, or one H on metal with a hydroxyl near it. A hop moves an O or H by over 1.5 Å to another site, or changes what an H is bonded to. It keeps any trapped electrons at every minimum and saddle on its way, and in r²SCAN has a barrier back of at least 0.15 eV. Its barrier is r²SCAN's highest saddle over the start, with no zero-point energy or correction for images. Where it has several, those within 0.1 eV of that one were tested too, and some lower ones, as where its prefactor is large. Its rate adds the waiting time over any of them that lengthens the wait by a quarter or more in some method. An untested one may still be the slowest. A rate is along that one way, and counts no time in any minimum but the start. A hop's end may fall further. A single hop may be undone, so these aren't the activation energies of diffusion. A hop is a site's lowest of its sort in r²SCAN, even where the defect would sooner ionise. A site has no value where none of that sort was converged, and may have none where its search suggests a lower one, so those that have one needn't be typical. Nor has it one in a method in which the hop is shallow, with a filled level at its start or a counted saddle over the conduction edge or within 0.3 eV of it. Two sites of a cell that give the same values, as where they lead to one form, count once. The methods share their sites, so they can agree on a difference that is only the sites' scatter, and the margin is only about one standard error of a difference. Against the RPA at the same structures, 36 barriers of defects with H were on average 12% lower in r²SCAN, and 7 to 8% in HSE06 and DD-PBE0, while HISS's scattered by 12%. For 24 of bare vacancies, the root mean square difference was 5% in HSE06 and DD-PBE0, 10% in r²SCAN and 14% in HISS. Converged again in cells eight times as large, in r²SCAN at the lower cutoff, 61 barriers moved by 0.10 eV (root mean square; 12% of their mean), and most where the defect rearranges the film widely. Nine more had saddles whose filled level lay over r²SCAN's conduction edge or within 0.3 eV of it, and at least four of those ionised. Even with their electrons kept at the defect, the nine fell by 25% on average (17% in HSE06 at those structures), and two by over 75%. We found no measured barrier or rate that is known to be this defect's, so these values are unchecked. Models of films' anneals and transistors' drift that were built on like calculations have missed their tests against measurements."], "members": [{"member": "In:Ga:Zn = 5:0:1, cooled at 30 K/ps", "note": "Over 6 of 7 sites, with a standard error of about 0.09.", "r²SCAN": 0.71, "HSE06": 0.71, "DD-PBE0": 0.71, "HISS": 0.76, "HSE06, relaxed": 0.72}, {"member": "In:Ga:Zn = 4:1:1, cooled at 10 K/ps", "note": "Over 7 of 7 sites, with a standard error of about 0.11. In r²SCAN the defect would probably ionise first at 1 of them.", "r²SCAN": 0.83, "HSE06": 0.9, "DD-PBE0": 0.91, "HISS": 1.03, "HSE06, relaxed": 0.91}, {"member": "In:Ga:Zn = 3:2:1, cooled at 10 K/ps", "note": "Over 7 of 8 sites, with a standard error of about 0.13. In r²SCAN the defect would probably ionise first at 2 of them.", "r²SCAN": 0.75, "HSE06": 0.73, "DD-PBE0": 0.74, "HISS": 0.76, "HSE06, relaxed": 0.74}, {"member": "In:Ga:Zn = 2:3:1, cooled at 10 K/ps", "note": "Over 7 of 8 sites, with a standard error of about 0.20. In r²SCAN the defect would probably ionise first at 1 of them.", "r²SCAN": 0.98, "HSE06": 1.02, "DD-PBE0": 1.05, "HISS": 1.16, "HSE06, relaxed": 1.03}, {"member": "In:Ga:Zn = 1:4:1, cooled at 10 K/ps", "note": "Over 8 of 8 sites, with a standard error of about 0.11.", "r²SCAN": 0.84, "HSE06": 0.88, "DD-PBE0": 0.9, "HISS": 0.99, "HSE06, relaxed": 0.88}, {"member": "In:Ga:Zn = 0:5:1, cooled at 10 K/ps", "note": "Over 8 of 8 sites, with a standard error of about 0.10.", "r²SCAN": 0.9, "HSE06": 0.9, "DD-PBE0": 0.91, "HISS": 0.94, "HSE06, relaxed": 0.9}], "agreement": {"margin": 0.28, "all methods": {"on_each_member's_sign": {"agree": 6, "disagree": 0}, "on_each_pair's_order": {"agree": 0, "disagree": 0, "too_close_to_tell": 15}}, "HSE06 against r²SCAN": {"on_each_member's_sign": {"agree": 6, "disagree": 0}, "on_each_pair's_order": {"agree": 0, "disagree": 0, "too_close_to_tell": 15}, "mean_difference": 0.0217, "mean_absolute_difference_as_percent_of_the_mean_size": 3.4, "mean_absolute_difference_in_changes_between_members_as_percent_of_their_mean_size": null}, "DD-PBE0 against r²SCAN": {"on_each_member's_sign": {"agree": 6, "disagree": 0}, "on_each_pair's_order": {"agree": 0, "disagree": 0, "too_close_to_tell": 15}, "mean_difference": 0.035, "mean_absolute_difference_as_percent_of_the_mean_size": 4.6, "mean_absolute_difference_in_changes_between_members_as_percent_of_their_mean_size": null}, "HISS against r²SCAN": {"on_each_member's_sign": {"agree": 6, "disagree": 0}, "on_each_pair's_order": {"agree": 0, "disagree": 0, "too_close_to_tell": 15}, "mean_difference": 0.105, "mean_absolute_difference_as_percent_of_the_mean_size": 12.6, "mean_absolute_difference_in_changes_between_members_as_percent_of_their_mean_size": null}, "HSE06, relaxed against r²SCAN": {"on_each_member's_sign": {"agree": 6, "disagree": 0}, "on_each_pair's_order": {"agree": 0, "disagree": 0, "too_close_to_tell": 15}, "mean_difference": 0.0283, "mean_absolute_difference_as_percent_of_the_mean_size": 3.8, "mean_absolute_difference_in_changes_between_members_as_percent_of_their_mean_size": null}}}, {"quantity": "the mean over sites of log10 of the rate per second of the lowest hop found at charge 0 (H moves among the metals), at 400 °C", "methods_and_checks": ["Plane-wave PAW DFT, in periodic amorphous cells of about 72 metal atoms that a learned potential quenched and r²SCAN relaxed. r²SCAN found the structures, and the hybrids are single points there. DD-PBE0 has 1/ε∞ of exact exchange, and HISS is a double range-separated hybrid. \"HSE06, relaxed\" is no single point, but has each structure converged again in HSE06. At each charge DFT relaxed starting structures about the site, and for a full shell that stayed there a learned potential proposed more. The lowest form at the site was taken, which needn't be the lowest in the cell. Where hops were searched, it then settled, step by step, into any lower minimum that it reaches with its electrons kept, either over less than 0.2 eV or, if that minimum is no hop away, by a way no higher than its lowest hop. Values are for the settled form unless they say otherwise. At charge 0 only forms with both H on metals were searched, and others may lie lower. At +2, which was searched less widely, the pair is H₂, or one H on metal with a hydroxyl near it. A hop moves an O or H by over 1.5 Å to another site, or changes what an H is bonded to. It keeps any trapped electrons at every minimum and saddle on its way, and in r²SCAN has a barrier back of at least 0.15 eV. Its barrier is r²SCAN's highest saddle over the start, with no zero-point energy or correction for images. Where it has several, those within 0.1 eV of that one were tested too, and some lower ones, as where its prefactor is large. Its rate adds the waiting time over any of them that lengthens the wait by a quarter or more in some method. An untested one may still be the slowest. A rate is along that one way, and counts no time in any minimum but the start. A hop's end may fall further. A single hop may be undone, so these aren't the activation energies of diffusion. A hop is a site's lowest of its sort in r²SCAN, even where the defect would sooner ionise. A site has no value where none of that sort was converged, and may have none where its search suggests a lower one, so those that have one needn't be typical. Nor has it one in a method in which the hop is shallow, with a filled level at its start or a counted saddle over the conduction edge or within 0.3 eV of it. Rates are from harmonic transition-state theory with quantum modes and no thermal expansion, times Skodje and Truhlar's tunnelling factor for a parabolic barrier. A prefactor is one saddle's rate divided by exp(−barrier/kT), so it includes the zero-point energy, which the barrier leaves out. Every method's rate has r²SCAN's prefactor, in which any other mode within 15 cm⁻¹ of zero counts as 15. Two sites of a cell that give the same values, as where they lead to one form, count once. The methods share their sites, so they can agree on a difference that is only the sites' scatter, and the margin is only about one standard error of a difference. Against the RPA at the same structures, 36 barriers of defects with H were on average 12% lower in r²SCAN, and 7 to 8% in HSE06 and DD-PBE0, while HISS's scattered by 12%. For 24 of bare vacancies, the root mean square difference was 5% in HSE06 and DD-PBE0, 10% in r²SCAN and 14% in HISS. Converged again in cells eight times as large, in r²SCAN at the lower cutoff, 61 barriers moved by 0.10 eV (root mean square; 12% of their mean), and most where the defect rearranges the film widely. Nine more had saddles whose filled level lay over r²SCAN's conduction edge or within 0.3 eV of it, and at least four of those ionised. Even with their electrons kept at the defect, the nine fell by 25% on average (17% in HSE06 at those structures), and two by over 75%. We found no measured barrier or rate that is known to be this defect's, so these values are unchecked. Models of films' anneals and transistors' drift that were built on like calculations have missed their tests against measurements."], "members": [{"member": "In:Ga:Zn = 5:0:1, cooled at 30 K/ps", "note": "Over 6 of 7 sites, with a standard error of about 0.69.", "r²SCAN": 7.9, "HSE06": 7.9, "DD-PBE0": 7.9, "HISS": 7.5, "HSE06, relaxed": 7.9}, {"member": "In:Ga:Zn = 4:1:1, cooled at 10 K/ps", "note": "Over 7 of 7 sites, with a standard error of about 0.86. In r²SCAN the defect would probably ionise first at 1 of them.", "r²SCAN": 6.7, "HSE06": 6.2, "DD-PBE0": 6.2, "HISS": 5.3, "HSE06, relaxed": 6.2}, {"member": "In:Ga:Zn = 3:2:1, cooled at 10 K/ps", "note": "Over 7 of 8 sites, with a standard error of about 1.05. In r²SCAN the defect would probably ionise first at 2 of them. At 1 of the 8 sites the hop is too fast for the theory in some method, and the mean takes its formula's rate all the same, up to kT/h.", "r²SCAN": 7.1, "HSE06": 7.2, "DD-PBE0": 7.2, "HISS": 6.9, "HSE06, relaxed": 7.2}, {"member": "In:Ga:Zn = 2:3:1, cooled at 10 K/ps", "note": "Over 7 of 8 sites, with a standard error of about 1.34. In r²SCAN the defect would probably ionise first at 1 of them. At 1 of the 8 sites the hop is too fast for the theory in some method, and the mean takes its formula's rate all the same, up to kT/h.", "r²SCAN": 5.8, "HSE06": 5.4, "DD-PBE0": 5.3, "HISS": 4.4, "HSE06, relaxed": 5.4}, {"member": "In:Ga:Zn = 1:4:1, cooled at 10 K/ps", "note": "Over 8 of 8 sites, with a standard error of about 0.79.", "r²SCAN": 6.7, "HSE06": 6.5, "DD-PBE0": 6.3, "HISS": 5.6, "HSE06, relaxed": 6.4}, {"member": "In:Ga:Zn = 0:5:1, cooled at 10 K/ps", "note": "Over 8 of 8 sites, with a standard error of about 0.81.", "r²SCAN": 6.2, "HSE06": 6.2, "DD-PBE0": 6.1, "HISS": 5.9, "HSE06, relaxed": 6.2}], "agreement": {"margin": 1.89, "all methods": {"on_each_member's_sign": {"agree": 6, "disagree": 0}, "on_each_pair's_order": {"agree": 1, "disagree": 0, "too_close_to_tell": 14}}, "HSE06 against r²SCAN": {"on_each_member's_sign": {"agree": 6, "disagree": 0}, "on_each_pair's_order": {"agree": 1, "disagree": 0, "too_close_to_tell": 14}, "mean_difference": -0.167, "mean_absolute_difference_as_percent_of_the_mean_size": 3.0, "mean_absolute_difference_in_changes_between_members_as_percent_of_their_mean_size": null}, "DD-PBE0 against r²SCAN": {"on_each_member's_sign": {"agree": 6, "disagree": 0}, "on_each_pair's_order": {"agree": 1, "disagree": 0, "too_close_to_tell": 14}, "mean_difference": -0.233, "mean_absolute_difference_as_percent_of_the_mean_size": 4.0, "mean_absolute_difference_in_changes_between_members_as_percent_of_their_mean_size": null}, "HISS against r²SCAN": {"on_each_member's_sign": {"agree": 6, "disagree": 0}, "on_each_pair's_order": {"agree": 1, "disagree": 0, "too_close_to_tell": 14}, "mean_difference": -0.8, "mean_absolute_difference_as_percent_of_the_mean_size": 11.9, "mean_absolute_difference_in_changes_between_members_as_percent_of_their_mean_size": null}, "HSE06, relaxed against r²SCAN": {"on_each_member's_sign": {"agree": 6, "disagree": 0}, "on_each_pair's_order": {"agree": 1, "disagree": 0, "too_close_to_tell": 14}, "mean_difference": -0.183, "mean_absolute_difference_as_percent_of_the_mean_size": 3.2, "mean_absolute_difference_in_changes_between_members_as_percent_of_their_mean_size": null}}}, {"quantity": "the mean over sites of the barrier of the lowest hop found at charge 0 (from two H on metals to one H on metal and a hydroxyl), in eV", "methods_and_checks": ["Plane-wave PAW DFT, in periodic amorphous cells of about 72 metal atoms that a learned potential quenched and r²SCAN relaxed. r²SCAN found the structures, and the hybrids are single points there. DD-PBE0 has 1/ε∞ of exact exchange, and HISS is a double range-separated hybrid. \"HSE06, relaxed\" is no single point, but has each structure converged again in HSE06. At each charge DFT relaxed starting structures about the site, and for a full shell that stayed there a learned potential proposed more. The lowest form at the site was taken, which needn't be the lowest in the cell. Where hops were searched, it then settled, step by step, into any lower minimum that it reaches with its electrons kept, either over less than 0.2 eV or, if that minimum is no hop away, by a way no higher than its lowest hop. Values are for the settled form unless they say otherwise. At charge 0 only forms with both H on metals were searched, and others may lie lower. At +2, which was searched less widely, the pair is H₂, or one H on metal with a hydroxyl near it. A hop moves an O or H by over 1.5 Å to another site, or changes what an H is bonded to. It keeps any trapped electrons at every minimum and saddle on its way, and in r²SCAN has a barrier back of at least 0.15 eV. Its barrier is r²SCAN's highest saddle over the start, with no zero-point energy or correction for images. Where it has several, those within 0.1 eV of that one were tested too, and some lower ones, as where its prefactor is large. Its rate adds the waiting time over any of them that lengthens the wait by a quarter or more in some method. An untested one may still be the slowest. A rate is along that one way, and counts no time in any minimum but the start. A hop's end may fall further. A single hop may be undone, so these aren't the activation energies of diffusion. A hop is a site's lowest of its sort in r²SCAN, even where the defect would sooner ionise. A site has no value where none of that sort was converged, and may have none where its search suggests a lower one, so those that have one needn't be typical. Nor has it one in a method in which the hop is shallow, with a filled level at its start or a counted saddle over the conduction edge or within 0.3 eV of it. Two sites of a cell that give the same values, as where they lead to one form, count once. The methods share their sites, so they can agree on a difference that is only the sites' scatter, and the margin is only about one standard error of a difference. Against the RPA at the same structures, 36 barriers of defects with H were on average 12% lower in r²SCAN, and 7 to 8% in HSE06 and DD-PBE0, while HISS's scattered by 12%. For 24 of bare vacancies, the root mean square difference was 5% in HSE06 and DD-PBE0, 10% in r²SCAN and 14% in HISS. Converged again in cells eight times as large, in r²SCAN at the lower cutoff, 61 barriers moved by 0.10 eV (root mean square; 12% of their mean), and most where the defect rearranges the film widely. Nine more had saddles whose filled level lay over r²SCAN's conduction edge or within 0.3 eV of it, and at least four of those ionised. Even with their electrons kept at the defect, the nine fell by 25% on average (17% in HSE06 at those structures), and two by over 75%. We found no measured barrier or rate that is known to be this defect's, so these values are unchecked. Models of films' anneals and transistors' drift that were built on like calculations have missed their tests against measurements."], "members": [{"member": "In:Ga:Zn = 5:0:1, cooled at 30 K/ps", "note": "Over 4 of 7 sites, with a standard error of about 0.11. In r²SCAN the hop is shallow at 1 of them, where a larger cell would probably lower its barrier.", "HSE06": 1.08, "DD-PBE0": 1.09, "HISS": 1.3, "HSE06, relaxed": 1.1}, {"member": "In:Ga:Zn = 3:2:1, cooled at 10 K/ps", "note": "Over 6 of 8 sites, with a standard error of about 0.19. In r²SCAN the defect would probably ionise first at 2 of them.", "r²SCAN": 1.18, "HSE06": 1.22, "DD-PBE0": 1.24, "HISS": 1.41, "HSE06, relaxed": 1.23}, {"member": "In:Ga:Zn = 2:3:1, cooled at 10 K/ps", "note": "Over 7 of 8 sites, with a standard error of about 0.24.", "r²SCAN": 1.39, "HSE06": 1.43, "DD-PBE0": 1.48, "HISS": 1.67, "HSE06, relaxed": 1.43}, {"member": "In:Ga:Zn = 1:4:1, cooled at 10 K/ps", "note": "Over 7 of 8 sites, with a standard error of about 0.17.", "r²SCAN": 1.06, "HSE06": 1.11, "DD-PBE0": 1.17, "HISS": 1.34, "HSE06, relaxed": 1.11}, {"member": "In:Ga:Zn = 0:5:1, cooled at 10 K/ps", "note": "Over 8 of 8 sites, with a standard error of about 0.10.", "r²SCAN": 1.43, "HSE06": 1.47, "DD-PBE0": 1.54, "HISS": 1.65, "HSE06, relaxed": 1.47}], "agreement": {"margin": 0.33, "all methods": {"on_each_member's_sign": {"agree": 5, "disagree": 0}, "on_each_pair's_order": {"agree": 1, "disagree": 0, "too_close_to_tell": 9}}, "DD-PBE0 against HSE06": {"on_each_member's_sign": {"agree": 5, "disagree": 0}, "on_each_pair's_order": {"agree": 3, "disagree": 0, "too_close_to_tell": 7}, "mean_difference": 0.042, "mean_absolute_difference_as_percent_of_the_mean_size": 3.3, "mean_absolute_difference_in_changes_between_members_as_percent_of_their_mean_size": null}, "HISS against HSE06": {"on_each_member's_sign": {"agree": 5, "disagree": 0}, "on_each_pair's_order": {"agree": 2, "disagree": 0, "too_close_to_tell": 8}, "mean_difference": 0.212, "mean_absolute_difference_as_percent_of_the_mean_size": 16.8, "mean_absolute_difference_in_changes_between_members_as_percent_of_their_mean_size": null}, "HSE06, relaxed against HSE06": {"on_each_member's_sign": {"agree": 5, "disagree": 0}, "on_each_pair's_order": {"agree": 2, "disagree": 0, "too_close_to_tell": 8}, "mean_difference": 0.006, "mean_absolute_difference_as_percent_of_the_mean_size": 0.5, "mean_absolute_difference_in_changes_between_members_as_percent_of_their_mean_size": null}, "r²SCAN against HSE06": {"on_each_member's_sign": {"agree": 4, "disagree": 0}, "on_each_pair's_order": {"agree": 1, "disagree": 0, "too_close_to_tell": 5}, "mean_difference": -0.0425, "mean_absolute_difference_as_percent_of_the_mean_size": 3.3, "mean_absolute_difference_in_changes_between_members_as_percent_of_their_mean_size": null}}}, {"quantity": "the mean over sites of log10 of the rate per second of the lowest hop found at charge 0 (from two H on metals to one H on metal and a hydroxyl), at 400 °C", "methods_and_checks": ["Plane-wave PAW DFT, in periodic amorphous cells of about 72 metal atoms that a learned potential quenched and r²SCAN relaxed. r²SCAN found the structures, and the hybrids are single points there. DD-PBE0 has 1/ε∞ of exact exchange, and HISS is a double range-separated hybrid. \"HSE06, relaxed\" is no single point, but has each structure converged again in HSE06. At each charge DFT relaxed starting structures about the site, and for a full shell that stayed there a learned potential proposed more. The lowest form at the site was taken, which needn't be the lowest in the cell. Where hops were searched, it then settled, step by step, into any lower minimum that it reaches with its electrons kept, either over less than 0.2 eV or, if that minimum is no hop away, by a way no higher than its lowest hop. Values are for the settled form unless they say otherwise. At charge 0 only forms with both H on metals were searched, and others may lie lower. At +2, which was searched less widely, the pair is H₂, or one H on metal with a hydroxyl near it. A hop moves an O or H by over 1.5 Å to another site, or changes what an H is bonded to. It keeps any trapped electrons at every minimum and saddle on its way, and in r²SCAN has a barrier back of at least 0.15 eV. Its barrier is r²SCAN's highest saddle over the start, with no zero-point energy or correction for images. Where it has several, those within 0.1 eV of that one were tested too, and some lower ones, as where its prefactor is large. Its rate adds the waiting time over any of them that lengthens the wait by a quarter or more in some method. An untested one may still be the slowest. A rate is along that one way, and counts no time in any minimum but the start. A hop's end may fall further. A single hop may be undone, so these aren't the activation energies of diffusion. A hop is a site's lowest of its sort in r²SCAN, even where the defect would sooner ionise. A site has no value where none of that sort was converged, and may have none where its search suggests a lower one, so those that have one needn't be typical. Nor has it one in a method in which the hop is shallow, with a filled level at its start or a counted saddle over the conduction edge or within 0.3 eV of it. Rates are from harmonic transition-state theory with quantum modes and no thermal expansion, times Skodje and Truhlar's tunnelling factor for a parabolic barrier. A prefactor is one saddle's rate divided by exp(−barrier/kT), so it includes the zero-point energy, which the barrier leaves out. Every method's rate has r²SCAN's prefactor, in which any other mode within 15 cm⁻¹ of zero counts as 15. Two sites of a cell that give the same values, as where they lead to one form, count once. The methods share their sites, so they can agree on a difference that is only the sites' scatter, and the margin is only about one standard error of a difference. Against the RPA at the same structures, 36 barriers of defects with H were on average 12% lower in r²SCAN, and 7 to 8% in HSE06 and DD-PBE0, while HISS's scattered by 12%. For 24 of bare vacancies, the root mean square difference was 5% in HSE06 and DD-PBE0, 10% in r²SCAN and 14% in HISS. Converged again in cells eight times as large, in r²SCAN at the lower cutoff, 61 barriers moved by 0.10 eV (root mean square; 12% of their mean), and most where the defect rearranges the film widely. Nine more had saddles whose filled level lay over r²SCAN's conduction edge or within 0.3 eV of it, and at least four of those ionised. Even with their electrons kept at the defect, the nine fell by 25% on average (17% in HSE06 at those structures), and two by over 75%. We found no measured barrier or rate that is known to be this defect's, so these values are unchecked. Models of films' anneals and transistors' drift that were built on like calculations have missed their tests against measurements."], "members": [{"member": "In:Ga:Zn = 5:0:1, cooled at 30 K/ps", "note": "Over 4 of 7 sites, with a standard error of about 0.93. In r²SCAN the hop is shallow at 1 of them, where a larger cell would probably lower its barrier.", "HSE06": 6.0, "DD-PBE0": 5.9, "HISS": 4.3, "HSE06, relaxed": 5.9}, {"member": "In:Ga:Zn = 3:2:1, cooled at 10 K/ps", "note": "Over 6 of 8 sites, with a standard error of about 1.51. In r²SCAN the defect would probably ionise first at 2 of them.", "r²SCAN": 4.7, "HSE06": 4.4, "DD-PBE0": 4.2, "HISS": 3.0, "HSE06, relaxed": 4.4}, {"member": "In:Ga:Zn = 2:3:1, cooled at 10 K/ps", "note": "Over 6 of 8 sites, with a standard error of about 1.80.", "r²SCAN": 3.6, "HSE06": 3.2, "DD-PBE0": 2.8, "HISS": 1.5, "HSE06, relaxed": 3.3}, {"member": "In:Ga:Zn = 1:4:1, cooled at 10 K/ps", "note": "Over 7 of 8 sites, with a standard error of about 1.11.", "r²SCAN": 6.0, "HSE06": 5.6, "DD-PBE0": 5.1, "HISS": 3.9, "HSE06, relaxed": 5.6}, {"member": "In:Ga:Zn = 0:5:1, cooled at 10 K/ps", "note": "Over 8 of 8 sites, with a standard error of about 0.77.", "r²SCAN": 3.2, "HSE06": 2.9, "DD-PBE0": 2.4, "HISS": 1.6, "HSE06, relaxed": 2.9}], "agreement": {"margin": 2.55, "all methods": {"on_each_member's_sign": {"agree": 3, "disagree": 0, "too_close_to_tell": 2}, "on_each_pair's_order": {"agree": 2, "disagree": 0, "too_close_to_tell": 8}}, "DD-PBE0 against HSE06": {"on_each_member's_sign": {"agree": 4, "disagree": 0, "too_close_to_tell": 1}, "on_each_pair's_order": {"agree": 3, "disagree": 0, "too_close_to_tell": 7}, "mean_difference": -0.34, "mean_absolute_difference_as_percent_of_the_mean_size": 7.7, "mean_absolute_difference_in_changes_between_members_as_percent_of_their_mean_size": null}, "HISS against HSE06": {"on_each_member's_sign": {"agree": 3, "disagree": 0, "too_close_to_tell": 2}, "on_each_pair's_order": {"agree": 2, "disagree": 0, "too_close_to_tell": 8}, "mean_difference": -1.56, "mean_absolute_difference_as_percent_of_the_mean_size": 35.3, "mean_absolute_difference_in_changes_between_members_as_percent_of_their_mean_size": null}, "HSE06, relaxed against HSE06": {"on_each_member's_sign": {"agree": 5, "disagree": 0}, "on_each_pair's_order": {"agree": 3, "disagree": 0, "too_close_to_tell": 7}, "mean_difference": 0.0, "mean_absolute_difference_as_percent_of_the_mean_size": 0.9, "mean_absolute_difference_in_changes_between_members_as_percent_of_their_mean_size": null}, "r²SCAN against HSE06": {"on_each_member's_sign": {"agree": 4, "disagree": 0}, "on_each_pair's_order": {"agree": 1, "disagree": 0, "too_close_to_tell": 5}, "mean_difference": 0.35, "mean_absolute_difference_as_percent_of_the_mean_size": 8.7, "mean_absolute_difference_in_changes_between_members_as_percent_of_their_mean_size": null}}}, {"quantity": "the mean over sites of the barrier of the lowest hop found at charge 0 (from two H on metals to H₂), in eV", "methods_and_checks": ["Plane-wave PAW DFT, in periodic amorphous cells of about 72 metal atoms that a learned potential quenched and r²SCAN relaxed. r²SCAN found the structures, and the hybrids are single points there. DD-PBE0 has 1/ε∞ of exact exchange, and HISS is a double range-separated hybrid. \"HSE06, relaxed\" is no single point, but has each structure converged again in HSE06. At each charge DFT relaxed starting structures about the site, and for a full shell that stayed there a learned potential proposed more. The lowest form at the site was taken, which needn't be the lowest in the cell. Where hops were searched, it then settled, step by step, into any lower minimum that it reaches with its electrons kept, either over less than 0.2 eV or, if that minimum is no hop away, by a way no higher than its lowest hop. Values are for the settled form unless they say otherwise. At charge 0 only forms with both H on metals were searched, and others may lie lower. At +2, which was searched less widely, the pair is H₂, or one H on metal with a hydroxyl near it. A hop moves an O or H by over 1.5 Å to another site, or changes what an H is bonded to. It keeps any trapped electrons at every minimum and saddle on its way, and in r²SCAN has a barrier back of at least 0.15 eV. Its barrier is r²SCAN's highest saddle over the start, with no zero-point energy or correction for images. Where it has several, those within 0.1 eV of that one were tested too, and some lower ones, as where its prefactor is large. Its rate adds the waiting time over any of them that lengthens the wait by a quarter or more in some method. An untested one may still be the slowest. A rate is along that one way, and counts no time in any minimum but the start. A hop's end may fall further. A single hop may be undone, so these aren't the activation energies of diffusion. A hop is a site's lowest of its sort in r²SCAN, even where the defect would sooner ionise. A site has no value where none of that sort was converged, and may have none where its search suggests a lower one, so those that have one needn't be typical. Nor has it one in a method in which the hop is shallow, with a filled level at its start or a counted saddle over the conduction edge or within 0.3 eV of it. Two sites of a cell that give the same values, as where they lead to one form, count once. The methods share their sites, so they can agree on a difference that is only the sites' scatter, and the margin is only about one standard error of a difference. Against the RPA at the same structures, 36 barriers of defects with H were on average 12% lower in r²SCAN, and 7 to 8% in HSE06 and DD-PBE0, while HISS's scattered by 12%. For 24 of bare vacancies, the root mean square difference was 5% in HSE06 and DD-PBE0, 10% in r²SCAN and 14% in HISS. Converged again in cells eight times as large, in r²SCAN at the lower cutoff, 61 barriers moved by 0.10 eV (root mean square; 12% of their mean), and most where the defect rearranges the film widely. Nine more had saddles whose filled level lay over r²SCAN's conduction edge or within 0.3 eV of it, and at least four of those ionised. Even with their electrons kept at the defect, the nine fell by 25% on average (17% in HSE06 at those structures), and two by over 75%. We found no measured barrier or rate that is known to be this defect's, so these values are unchecked. Models of films' anneals and transistors' drift that were built on like calculations have missed their tests against measurements."], "members": [{"member": "In:Ga:Zn = 3:2:1, cooled at 10 K/ps", "note": "Over 6 of 8 sites, with a standard error of about 0.10. In r²SCAN the defect would probably ionise first at 2 of them, and the hop is shallow at 2 of them, where a larger cell would probably lower its barrier.", "HSE06": 1.33, "DD-PBE0": 1.37, "HISS": 1.5, "HSE06, relaxed": 1.34}, {"member": "In:Ga:Zn = 2:3:1, cooled at 10 K/ps", "note": "Over 8 of 8 sites, with a standard error of about 0.08. In r²SCAN the defect would probably ionise first at 1 of them, and the hop is shallow at 2 of them, where a larger cell would probably lower its barrier.", "HSE06": 1.43, "DD-PBE0": 1.5, "HISS": 1.71, "HSE06, relaxed": 1.43}, {"member": "In:Ga:Zn = 1:4:1, cooled at 10 K/ps", "note": "Over 5 of 8 sites, with a standard error of about 0.07.", "r²SCAN": 1.36, "HSE06": 1.46, "DD-PBE0": 1.54, "HISS": 1.71, "HSE06, relaxed": 1.46}, {"member": "In:Ga:Zn = 0:5:1, cooled at 10 K/ps", "note": "Over 7 of 8 sites, with a standard error of about 0.09.", "r²SCAN": 1.33, "HSE06": 1.41, "DD-PBE0": 1.49, "HISS": 1.62, "HSE06, relaxed": 1.41}], "agreement": {"margin": 0.14, "all methods": {"on_each_member's_sign": {"agree": 4, "disagree": 0}, "on_each_pair's_order": {"agree": 0, "disagree": 0, "too_close_to_tell": 6}}, "DD-PBE0 against HSE06": {"on_each_member's_sign": {"agree": 4, "disagree": 0}, "on_each_pair's_order": {"agree": 0, "disagree": 0, "too_close_to_tell": 6}, "mean_difference": 0.0675, "mean_absolute_difference_as_percent_of_the_mean_size": 4.8, "mean_absolute_difference_in_changes_between_members_as_percent_of_their_mean_size": null}, "HISS against HSE06": {"on_each_member's_sign": {"agree": 4, "disagree": 0}, "on_each_pair's_order": {"agree": 0, "disagree": 0, "too_close_to_tell": 6}, "mean_difference": 0.228, "mean_absolute_difference_as_percent_of_the_mean_size": 16.2, "mean_absolute_difference_in_changes_between_members_as_percent_of_their_mean_size": null}, "HSE06, relaxed against HSE06": {"on_each_member's_sign": {"agree": 4, "disagree": 0}, "on_each_pair's_order": {"agree": 0, "disagree": 0, "too_close_to_tell": 6}, "mean_difference": 0.0025, "mean_absolute_difference_as_percent_of_the_mean_size": 0.2, "mean_absolute_difference_in_changes_between_members_as_percent_of_their_mean_size": null}, "r²SCAN against HSE06": {"on_each_member's_sign": {"agree": 2, "disagree": 0}, "on_each_pair's_order": {"agree": 0, "disagree": 0, "too_close_to_tell": 1}, "mean_difference": -0.09, "mean_absolute_difference_as_percent_of_the_mean_size": 6.3, "mean_absolute_difference_in_changes_between_members_as_percent_of_their_mean_size": null}}}, {"quantity": "the mean over sites of log10 of the rate per second of the lowest hop found at charge 0 (from two H on metals to H₂), at 400 °C", "methods_and_checks": ["Plane-wave PAW DFT, in periodic amorphous cells of about 72 metal atoms that a learned potential quenched and r²SCAN relaxed. r²SCAN found the structures, and the hybrids are single points there. DD-PBE0 has 1/ε∞ of exact exchange, and HISS is a double range-separated hybrid. \"HSE06, relaxed\" is no single point, but has each structure converged again in HSE06. At each charge DFT relaxed starting structures about the site, and for a full shell that stayed there a learned potential proposed more. The lowest form at the site was taken, which needn't be the lowest in the cell. Where hops were searched, it then settled, step by step, into any lower minimum that it reaches with its electrons kept, either over less than 0.2 eV or, if that minimum is no hop away, by a way no higher than its lowest hop. Values are for the settled form unless they say otherwise. At charge 0 only forms with both H on metals were searched, and others may lie lower. At +2, which was searched less widely, the pair is H₂, or one H on metal with a hydroxyl near it. A hop moves an O or H by over 1.5 Å to another site, or changes what an H is bonded to. It keeps any trapped electrons at every minimum and saddle on its way, and in r²SCAN has a barrier back of at least 0.15 eV. Its barrier is r²SCAN's highest saddle over the start, with no zero-point energy or correction for images. Where it has several, those within 0.1 eV of that one were tested too, and some lower ones, as where its prefactor is large. Its rate adds the waiting time over any of them that lengthens the wait by a quarter or more in some method. An untested one may still be the slowest. A rate is along that one way, and counts no time in any minimum but the start. A hop's end may fall further. A single hop may be undone, so these aren't the activation energies of diffusion. A hop is a site's lowest of its sort in r²SCAN, even where the defect would sooner ionise. A site has no value where none of that sort was converged, and may have none where its search suggests a lower one, so those that have one needn't be typical. Nor has it one in a method in which the hop is shallow, with a filled level at its start or a counted saddle over the conduction edge or within 0.3 eV of it. Rates are from harmonic transition-state theory with quantum modes and no thermal expansion, times Skodje and Truhlar's tunnelling factor for a parabolic barrier. A prefactor is one saddle's rate divided by exp(−barrier/kT), so it includes the zero-point energy, which the barrier leaves out. Every method's rate has r²SCAN's prefactor, in which any other mode within 15 cm⁻¹ of zero counts as 15. Two sites of a cell that give the same values, as where they lead to one form, count once. The methods share their sites, so they can agree on a difference that is only the sites' scatter, and the margin is only about one standard error of a difference. Against the RPA at the same structures, 36 barriers of defects with H were on average 12% lower in r²SCAN, and 7 to 8% in HSE06 and DD-PBE0, while HISS's scattered by 12%. For 24 of bare vacancies, the root mean square difference was 5% in HSE06 and DD-PBE0, 10% in r²SCAN and 14% in HISS. Converged again in cells eight times as large, in r²SCAN at the lower cutoff, 61 barriers moved by 0.10 eV (root mean square; 12% of their mean), and most where the defect rearranges the film widely. Nine more had saddles whose filled level lay over r²SCAN's conduction edge or within 0.3 eV of it, and at least four of those ionised. Even with their electrons kept at the defect, the nine fell by 25% on average (17% in HSE06 at those structures), and two by over 75%. We found no measured barrier or rate that is known to be this defect's, so these values are unchecked. Models of films' anneals and transistors' drift that were built on like calculations have missed their tests against measurements."], "members": [{"member": "In:Ga:Zn = 3:2:1, cooled at 10 K/ps", "note": "Over 6 of 8 sites, with a standard error of about 0.66. In r²SCAN the defect would probably ionise first at 2 of them, and the hop is shallow at 2 of them, where a larger cell would probably lower its barrier.", "HSE06": 3.2, "DD-PBE0": 2.9, "HISS": 1.9, "HSE06, relaxed": 3.1}, {"member": "In:Ga:Zn = 2:3:1, cooled at 10 K/ps", "note": "Over 8 of 8 sites, with a standard error of about 0.62. In r²SCAN the defect would probably ionise first at 1 of them, and the hop is shallow at 2 of them, where a larger cell would probably lower its barrier.", "HSE06": 3.4, "DD-PBE0": 2.9, "HISS": 1.4, "HSE06, relaxed": 3.4}, {"member": "In:Ga:Zn = 1:4:1, cooled at 10 K/ps", "note": "Over 5 of 8 sites, with a standard error of about 0.42.", "r²SCAN": 3.6, "HSE06": 2.9, "DD-PBE0": 2.3, "HISS": 0.9, "HSE06, relaxed": 2.9}, {"member": "In:Ga:Zn = 0:5:1, cooled at 10 K/ps", "note": "Over 7 of 8 sites, with a standard error of about 0.63.", "r²SCAN": 3.7, "HSE06": 3.1, "DD-PBE0": 2.5, "HISS": 1.5, "HSE06, relaxed": 3.1}], "agreement": {"margin": 0.94, "all methods": {"on_each_member's_sign": {"agree": 3, "disagree": 0, "too_close_to_tell": 1}, "on_each_pair's_order": {"agree": 0, "disagree": 0, "too_close_to_tell": 6}}, "DD-PBE0 against HSE06": {"on_each_member's_sign": {"agree": 4, "disagree": 0}, "on_each_pair's_order": {"agree": 0, "disagree": 0, "too_close_to_tell": 6}, "mean_difference": -0.5, "mean_absolute_difference_as_percent_of_the_mean_size": 15.9, "mean_absolute_difference_in_changes_between_members_as_percent_of_their_mean_size": null}, "HISS against HSE06": {"on_each_member's_sign": {"agree": 3, "disagree": 0, "too_close_to_tell": 1}, "on_each_pair's_order": {"agree": 0, "disagree": 0, "too_close_to_tell": 6}, "mean_difference": -1.73, "mean_absolute_difference_as_percent_of_the_mean_size": 54.8, "mean_absolute_difference_in_changes_between_members_as_percent_of_their_mean_size": null}, "HSE06, relaxed against HSE06": {"on_each_member's_sign": {"agree": 4, "disagree": 0}, "on_each_pair's_order": {"agree": 0, "disagree": 0, "too_close_to_tell": 6}, "mean_difference": -0.025, "mean_absolute_difference_as_percent_of_the_mean_size": 0.8, "mean_absolute_difference_in_changes_between_members_as_percent_of_their_mean_size": null}, "r²SCAN against HSE06": {"on_each_member's_sign": {"agree": 2, "disagree": 0}, "on_each_pair's_order": {"agree": 0, "disagree": 0, "too_close_to_tell": 1}, "mean_difference": 0.65, "mean_absolute_difference_as_percent_of_the_mean_size": 21.7, "mean_absolute_difference_in_changes_between_members_as_percent_of_their_mean_size": null}}}]}